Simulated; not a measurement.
{"formula": "Ca5Ag2Si2", "space_group": "Cmce", "property": "plasma frequency and Fermi velocity", "method": {"name": "r²SCAN", "program": "The DFT code and BoltzTraP2 26.3.1", "known_error": "In our tests on 28 metals, its plasma frequencies missed the measured ones by 13% in the median and were mostly too high, most of all in the magnets Fe and FeSn, at 1.7 and 2.6 times the measured."}, "notes": ["BoltzTraP2 interpolated the bands from 1385 irreducible k-points. The sums over the Fermi surface are at 300 K, without spin–orbit coupling. The plasma frequency is Drude's, unscreened. All electrons are taken to have one mean free path λ, which isn't calculated. Correlations that make electrons heavier are left out."], "values": {"plasma_frequency_eV": 1.85, "rms_fermi_velocity_1e5_m_per_s": 2.5, "resistivity_times_mean_free_path_1e-16_ohm_m2": 39.8, "lowest_plasma_frequency_eV": 1.75, "highest_plasma_frequency_eV": 1.91, "resistivity_times_mean_free_path_along_best_axis_1e-16_ohm_m2": 37.2, "resistivity_times_mean_free_path_along_worst_axis_1e-16_ohm_m2": 41.3}, "structure": {"cell": {"a": 16.024, "b": 7.718, "c": 7.736}, "sites": [["Ca", "4a", 0, 0, 0], ["Ca", "16g", 0.1322, 0.1789, 0.3229], ["Ag", "8d", 0.2143, 0, 0], ["Si", "8f", 0, 0.1117, 0.6116]], "relaxed_in": "r²SCAN", "starting_structure": "a calculated one from the Alexandria database"}, "ground_state": {"method": "r²SCAN", "program": "dft", "energy_above_hull_meV_per_atom": 72, "magnetic_order": "none"}, "notes_on_the_results": {"notes": ["The plasma frequency is 1.91 eV along c, 1.88 along b and 1.75 along a, with a root mean square of 1.85. On their own k-mesh, these sums have 0.56 states per eV and atom at the Fermi level.", "The resistivity times λ is 37.2 × 10⁻¹⁶ Ω m² along c, 41.1 along b and 41.3 along a, with a harmonic mean of 39.8."]}, "run_times": {"this_property": ["r²SCAN single point with band energies, 10 runs (18 atoms, 90 k-points): from 17 s (bands at 36 k-points) to 3.2 min (bands at 693 k-points) on 16 vCPUs, summing to 11 min.", "BoltzTraP2, band interpolation and Boltzmann transport, 5 runs (18 atoms, 8 bands): from 2 s (36 irreducible k-points) to 9 s (1,385 irreducible k-points) on 4 vCPUs (Intel Xeon), summing to 21 s.", "Together these used 2.9 vCPU-hours."]}}